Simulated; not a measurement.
{"formula": "C3H5CuN4S", "space_group": "P2_1/c", "property": "refractive index and optical absorption", "method": {"name": "r²SCAN+rVV10 by independent particles, moved to HSE06's gap, without excitons, local fields, phonons or spin–orbit coupling", "program": "dft", "known_error": "In our tests on 54 crystals with direct gaps over 1.2 eV, it missed the refractive index measured below the gap by 3% on average, while Abbe numbers were about a quarter too high, and absorption near the edge was often only half the measured."}, "notes": ["Local fields would lower the index and the absorption most for light polarised perpendicular to its layers. In our tests on four layered semiconductors, that index less the one within the layers was 0.2 to 0.6 too high, so a large birefringence may be half the real one, and a small one many times too small or of the wrong sign.", "The onsets share the error of HSE06's gap. In our tests on 80 compounds of Cu or Ag, HSE06 missed the measured gap by 0.35 eV on average, and was usually too narrow.", "Coordinates of k are in the reciprocal axes of the conventional cell.", "The remaining notes are on the crystal's structure and ground state.", "r²SCAN+rVV10 puts Cu's and Ag's filled d levels too high, so such a compound's gap is typically 0.6 to 1.1 eV too narrow, and can close."], "structure": {"cell": {"a": 8.623, "b": 6.416, "c": 10.686, "beta": 106.98}, "sites": [["Cu", "4e", 0.008, 0.0877, 0.3465], ["C", "4e", 0.1744, 0.0091, 0.1435], ["C", "4e", 0.3543, 0.6819, 0.1021], ["C", "4e", 0.4837, 0.2096, 0.8731], ["N", "4e", 0.0582, 0.1956, 0.6192], ["N", "4e", 0.0965, 0.1416, 0.2013], ["N", "4e", 0.111, 0.233, 0.5169], ["N", "4e", 0.1853, 0.0818, 0.0296], ["H", "4e", 0.2755, 0.7051, 0.0027], ["H", "4e", 0.3684, 0.5147, 0.12], ["H", "4e", 0.408, 0.2376, 0.7733], ["H", "4e", 0.4186, 0.2308, 0.4393], ["H", "4e", 0.5012, 0.542, 0.6108], ["S", "4e", 0.2419, 0.7323, 0.7134]], "relaxed_in": "r²SCAN+rVV10", "starting_structure": "a measured one from the Crystallography Open Database"}, "values": {"refractive_index_at_long_wavelengths": 1.88, "electronic_permittivity": 3.54, "refractive_index_at_589_nm": 1.94, "refractive_index_at_589_nm_by_polarisation": {"at 33° from a": 1.78, "at 16° from c": 2.01, "along b": 2.01}, "birefringence_at_long_wavelengths": 0.207, "birefringence_at_589_nm": 0.236, "abbe_number": 20, "onset_of_direct_absorption_at_1_per_μm_eV": 3.79, "onset_above_band_gap_eV": 0.01, "onset_of_direct_absorption_at_10_per_μm_eV": 4.05, "direct_absorption_at_589_nm_per_μm": 0, "efficiency_of_an_ideal_solar_cell_0.5_μm_thick_by_direct_absorption_percent": 0.3}, "ground_state": {"method": "r²SCAN+rVV10", "program": "dft", "energy_above_hull_meV_per_atom": 279, "magnetic_order": "none"}, "notes_on_the_results": {"notes": ["Every transition is moved up by 1.20 eV, which makes the least direct gap 3.79 eV, as in HSE06. That is also its band gap.", "The transition across r²SCAN+rVV10's least direct gap, at the zone-boundary point k = (0.5, 0, 0), is weak: its Kane energy 2|p|²/m is 0.24 eV, as a mean over polarisations. That is summed over the 2 transitions within about 0.03 eV of the lowest. The first transition at that point whose mean Kane energy is 1 eV or more lies 1.77 eV higher.", "Some polarisation reaches 1 per μm at 3.79 eV, and at 4.10 eV all of them do, a spread of 0.31 eV. The first polarisation lies along b and the last nearly perpendicular to the bc plane, 90° apart.", "Up to 11 eV, the mean ε₂, smoothed by 0.1 eV, has peaks of 2.4 at 4.2 eV, 2.8 at 5.5 eV, 3.8 at 7.8 eV and 3.4 at 9.1 eV."]}, "run_times": {"this_property": ["HSE06 single point with band energies (56 atoms, 18 k-points, bands at 6 k-points): 32 s on 32 vCPUs (AMD EPYC).", "r²SCAN+rVV10 single point with independent-particle optics (56 atoms, 36 k-points, 18-point k-mesh for the optics, 260 bands, k·p interpolation between the k-points): 38 s on 16 vCPUs (AMD EPYC).", "r²SCAN+rVV10 single point with independent-particle optics (56 atoms, 36 k-points, 1 k-point for the optics, 79 empty bands): 33 s on 16 vCPUs (AMD EPYC).", "Together these used 36 vCPU-minutes."]}}